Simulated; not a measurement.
{"formula": "YPtZn4", "space_group": "Cmcm", "property": "plasma frequency and Fermi velocity", "method": {"name": "r²SCAN", "program": "The DFT code and BoltzTraP2 26.3.1", "known_error": "In our tests on 28 metals, its plasma frequencies missed the measured ones by 13% in the median and were mostly too high, most of all in the magnets Fe and FeSn, at 1.7 and 2.6 times the measured."}, "notes": ["BoltzTraP2 interpolated the bands from 1224 irreducible k-points. The sums over the Fermi surface are at 300 K, without spin–orbit coupling. The plasma frequency is Drude's, unscreened. All electrons are taken to have one mean free path λ, which isn't calculated. Correlations that make electrons heavier are left out."], "structure": {"cell": {"a": 4.033, "b": 15.59, "c": 6.664}, "sites": [["Y", "4c", 0, 0.377, 0.25], ["Pt", "4c", 0, 0.7353, 0.25], ["Zn", "4a", 0, 0, 0], ["Zn", "4c", 0, 0.57, 0.25], ["Zn", "8f", 0, 0.1697, 0.0601]], "relaxed_in": "r²SCAN", "starting_structure": "a calculated one from the Alexandria database"}, "values": {"plasma_frequency_eV": 4.76, "rms_fermi_velocity_1e5_m_per_s": 5.8, "resistivity_times_mean_free_path_1e-16_ohm_m2": 13.3, "lowest_plasma_frequency_eV": 3.91, "highest_plasma_frequency_eV": 5.92, "resistivity_times_mean_free_path_along_best_axis_1e-16_ohm_m2": 8.86, "resistivity_times_mean_free_path_along_worst_axis_1e-16_ohm_m2": 18.7}, "ground_state": {"method": "r²SCAN", "program": "dft", "energy_above_hull_meV_per_atom": 101, "magnetic_order": "none"}, "notes_on_the_results": {"notes": ["The plasma frequency is 5.92 eV along a, 4.21 along b and 3.91 along c, with a root mean square of 4.76. On their own k-mesh, these sums have 0.45 states per eV and atom at the Fermi level.", "The resistivity times λ is 8.86 × 10⁻¹⁶ Ω m² along a, 17.1 along b and 18.7 along c, with a harmonic mean of 13.3."]}, "run_times": {"this_property": ["r²SCAN single point with band energies, 7 runs (12 atoms, 240 k-points): from 8 s (bands at 80 k-points) to 44 s (bands at 320 k-points) on 16 vCPUs, summing to 2.4 min.", "BoltzTraP2, band interpolation and Boltzmann transport, 4 runs (12 atoms, 9 bands): from 4 s (80 irreducible k-points) to 11 s (1,224 irreducible k-points) on 4 vCPUs (AMD EPYC), summing to 26 s.", "Together these used 40 vCPU-minutes."]}}